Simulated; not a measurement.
{"formula": "GdHCl2", "space_group": "P6_3/mmc", "property": "effective masses", "method": {"name": "r²SCAN+rVV10 without spin–orbit coupling or phonons, as the bare bands' conductivity masses, averaged over each edge's carriers at 300 K", "program": "The DFT code and BoltzTraP2 26.3.1"}, "notes": ["A carrier's mass is the harmonic mean over directions.", "The distance to the next band is the least at one k-point, among the states within 0.1 eV of the edge.", "The masses are averaged over magnetic domains.", "Spin–orbit coupling on its heavy atoms can change the masses markedly.", "The moments are held in their order, which a real crystal may have lost at 300 K. Another order, even of nearly the same energy, can halve or double a heavy mass.", "Values are capped at 50 mₑ. A heavier mass is only rough, and the interpolation's noise can make it far too light.", "The remaining notes are on the crystal's structure and ground state.", "The gap of a halide in r²SCAN+rVV10 is typically 25 to 35% too narrow, by our tests.", "r²SCAN+rVV10 can choose the wrong magnetic order, or give one to a crystal that really has none."], "caution": "Some of these results are doubtful; see the notes after them.", "values": {"electron_mass_mₑ": "over 50", "electron_masses_by_direction_mₑ": {"in the ab plane": 42, "along c": "over 50"}, "electron_density_of_states_mass_mₑ": 24, "effective_density_of_conduction_states_at_300_K_per_cm3": 3e+21, "distance_to_the_next_conduction_band_of_its_spin_eV": 0.0, "hole_mass_mₑ": 1.9, "hole_masses_by_direction_mₑ": {"in the ab plane": 2.2, "along c": 1.4}, "hole_density_of_states_mass_mₑ": 2.1, "effective_density_of_valence_states_at_300_K_per_cm3": 7.7e+19, "distance_to_the_next_valence_band_of_its_spin_eV": 0.17}, "structure": {"cell": {"a": 3.782, "c": 12.927}, "sites": [["Gd", "2b", 0, 0, 0.25], ["H", "2c", "1/3", "2/3", 0.25], ["Cl", "4f", "1/3", "2/3", 0.6139]], "relaxed_in": "r²SCAN+rVV10", "starting_structure": "a calculated one from the Open Quantum Materials Database"}, "ground_state": {"method": "r²SCAN+rVV10", "program": "dft", "energy_above_hull_meV_per_atom": 0, "magnetic_order": "antiferromagnetic"}, "notes_on_the_results": {"notes": ["Electrons: 41.5 mₑ in the ab plane and 500 along c, with a harmonic mean of 60. Their density-of-states mass, with all bands and valleys, is 24.1 mₑ. At the edge's own wavevector, the next band of its spin lies 0.01 eV higher. Among the states within 0.1 eV of the edge, that vertical distance falls to zero.", "HSE06 puts a band edge in another valley, so the masses may differ from these.", "The conduction bottom is probably gadolinium's empty 4f level, as it chiefly was in 161 of the 162 similar crystals with such heavy electrons whose edges we analysed. The electrons' masses then depend strongly on where that level falls, and in one repeat a second code's was nearly three times as heavy.", "The magnetic cell is twice as large as the crystal's primitive cell. That folds the bands, so the next band can be the same one, brought from another wavevector."], "on_the_method": {"known_error": "We have no test on magnets or on bands as narrow as its electrons', whose masses depend strongly on the functional, and whose real carriers often hop as small polarons."}}, "run_times": {"this_property": ["r²SCAN+rVV10 single point with band energies, 6 runs (16 atoms, 150 k-points, spin-polarised): from 19 s (bands at 85 k-points) to 41 s (bands at 320 k-points) on 16 vCPUs (AMD EPYC), summing to 2.8 min.", "BoltzTraP2, band interpolation and Boltzmann transport (16 atoms, 32 bands, 409 irreducible k-points): 24 s on 4 vCPUs (AMD EPYC).", "Together these used 46 vCPU-minutes."]}}